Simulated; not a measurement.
{"formula": "LuAu3Al7", "space_group": "R-3c", "property": "core-level shift in X-ray photoemission", "of": {"line": "Au 4f", "reference": "gold, in space group 225"}, "method": {"name": "r²SCAN without spin–orbit coupling, with a core electron lifted to the Fermi level on one atom in a supercell of 88 atoms, and the valence electrons relaxed (ΔSCF). Our own script subtracts the reference crystal's result", "program": "VASP 6.6.1", "known_error": "In our tests on 43 lines of metals it missed the measured shifts by 0.3 eV on average, and Pd's and Pt's in intermetallics were about 0.6 too high."}, "notes": ["A positive shift is a higher binding energy than the reference's. The initial-state part is from the level's depth in the ground state, and the screening part is positive where the hole is screened less well than in the reference. Satellites, vibrations and surfaces are left out.", "The level's depth is from the crystal's own cell, and the screening part from two runs of the supercell with the same settings, with the hole and without. There the hole's atom is a species of its own, and the others may have softer PAW files.", "The reference was calculated at its measured structure."], "structure": {"cell": {"a": 8.016, "c": 20.891}, "sites": [["Lu", "6b", 0, 0, 0], ["Au", "18e", 0.3263, 0, 0.25], ["Al", "6a", 0, 0, 0.25], ["Al", "36f", 0.01, 0.2054, 0.1372]], "relaxed_in": "r²SCAN", "starting_structure": "a measured one from the Crystallography Open Database"}, "values": {"binding_energy_from_the_fermi_level_eV": 85.83, "binding_energy_shift_eV": 1.83, "initial_state_part_eV": 1.84, "screening_part_eV": -0.01, "counted_from": "the Fermi level", "reference_counted_from": "the Fermi level"}, "ground_state": {"method": "r²SCAN", "program": "our DFT code", "energy_above_hull_meV_per_atom": 6, "magnetic_order": "none"}, "run_times": {"this_property": ["VASP, r²SCAN ground state with its core levels, 2 runs: 14 s (1 atom, 23×23×23 k-mesh) and 6.2 min (22 atoms, 6×6×6 k-mesh) on 16 vCPUs (AMD EPYC).", "VASP, r²SCAN ΔSCF core-level binding energy from a ground state and a core-hole run, 2 runs: 2.1 min (27 atoms, 4×4×4 k-mesh) and 30 min (88 atoms, 3×3×3 k-mesh) on 16 vCPUs (AMD EPYC).", "Together these used 10 vCPU-hours.", "Its runs, timed or not, include those on its reference."]}}